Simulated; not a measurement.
{"property": "capture of carriers at a defect's level", "host": "α-quartz SiO₂", "formula": "SiO2", "space_group": "P3_221", "defect": "Pt on a site of Si", "symbol": "Pt_Si", "level": "(-3/-4)", "series": ["Capture at the levels of Pt_Si in α-quartz SiO₂", "Capture at the (-3/-4) level of Pt_Si in α-quartz SiO₂, alone and with a neighbouring defect", "Capture at the (-3/-4) level of defects on a site of Si in α-quartz SiO₂", "Capture at the (-3/-4) level of Pt on a cation's site, in several hosts"], "method": "Every value is calculated by DFT, and not measured, in our plane-wave PAW DFT code. Each is under its method's name: the screened hybrid HSE06; DD-r²SCAN, which is r²SCAN with a share of 1/ε∞ = 0.417 of unscreened exact exchange; the middle-range hybrid HISS; or plain r²SCAN, whose gap is too narrow. The cell has 144 sites, on r²SCAN's lattice, with one mean-value k-point and smooth cutoffs centred on 510 eV (HSE06 and HISS) and 570 eV (DD-r²SCAN and r²SCAN). Each charge's start came from a search of many sites, shapes and spins in r²SCAN and HSE06. HSE06 relaxed those starts. To find two states that a downhill path joins, one charge's structure is then given the other charge and relaxed. Each method relaxed both states at those spins, and followed each along the line through the minima, with closed shells kept unpolarised. Lower electronic states were searched for at both minima's structures, and not at the other points. The points take a looser SCF tolerance than the default, which moved a test's energy by under 0.2 meV. Where the carrier leaves its orbital on the defect, the difference of the two curves is extended as a straight line. Levels have Kumagai and Oba's correction (Phys. Rev. B 89, 195205), and count from that method's own band edges. The ions beyond the cell are added, as a second vibration that a point charge displaces, to the relaxation energies, Huang–Rhys factors, light, barriers and cross-sections. Cross-sections follow Alkauskas, Yan and Van de Walle (Phys. Rev. B 90, 075202), on each method's anharmonic curves. All take HSE06's electron–phonon coupling with the bands within 26 meV of the edge, uncorrected for the cell's charge, and a point charge's Sommerfeld factor at HSE06's harmonic mean mass. That analysis is by our own code. There is no spin–orbit coupling, dispersion term, vibrational entropy or narrowing of the gap by vibrations.", "lab_check": {"result": "This kind missed most of the marks that were set before it was compared with measurements. Only its levels passed. The figures are HSE06's, mostly for Si, Ge and GaN, and no gate oxide or silicon nitride was checked.", "levels": "Passed in HSE06 and DD-r²SCAN, and missed in the other two. 55 of 57 were found, and missed by 0.13 eV on average (10% of the gap), and by up to 0.67. DD-r²SCAN's missed by 0.13, HISS's by 0.18 and r²SCAN's by 0.28. Differences within a host missed by 0.14 eV, which is 90% of their mean size, though those over 0.2 eV had the right sign in 93% of pairs. The only three in oxides (Ga₂O₃ and ZnO) were all about 0.4 eV too shallow (34 to 71% of their depth). HSE06's gaps of GaN and AlN are 8% too narrow, and the other hybrids' 5 to 16% too wide. Oxides' gaps may be further off.", "relaxation_energies": "Missed. 20 were too large by 0.17 eV on average (53% of the measured mean), as an offset and not a factor, and the other hybrids' were larger still. In GaN about 0.07 eV of that comes from how the measured ones are defined. Changes within a host were good to 28%, and those over 0.1 eV had the right sign in 96% of pairs. Ten phonon energies were 37% too low, largely as they leave out the ions beyond the cell.", "light": "Missed. All 16 energies were too low, by 0.45 eV on average (17%; DD-r²SCAN's missed by 12% and HISS's by 11%) and by up to 1.3 in ZnO, though changes over 0.2 eV within a host all had the right sign. Ten widths in GaN were within 11% on average, but their order was unreliable.", "cross_sections": "Missed badly. 30 of 44 got a value. The 16 that release under three times their relaxation energy were off by a median factor of 10, and by up to 10⁵. The other 14 were off by a median factor of about 6,000, and by up to 10¹⁰ or more, nearly all too low, as were all 7 at attractive centres.", "barriers": "Missed. The cross-sections' own had a value for only 11, which missed by 0.02 eV on average, or as much as their size. Of the 16 classical barriers on the curves, 8 were under 0.1 eV, and the rest were 0.12 to 2.3 eV. So a high barrier or a small cross-section here doesn't show that the real capture is slow."}, "known_error": "A random sample, of 69 levels of 25 defects, was repeated in HSE06 in a cell about twice as large, at one k-point. In gaps over 2 eV the levels moved by 0.3% of the gap on average, the relaxation energies by 1.5% of their mean and the barriers by 5% of theirs. In narrower gaps those were 1.3%, 7% and 27%, the last mostly in a few cases. Cross-sections typically moved under twofold, but at worst by over 10⁵ (in Ge). By the later, fuller set of those repeats, about one in nine distances between the minima, and one in seven Huang–Rhys factors, moved by 10% or more. Searching 26 crossings in all coordinates changed their barriers by about 20% of their mean, and lowered 5 by over 0.1 eV. In a small cell, VASP's HSE06 repeated 172 sums of the two relaxation energies to 0.3% of their mean in the wider gaps, and to 0.5% in the narrower. In one more it ended in another electronic state, and was 55% higher. A barrier that rests on an extended curve is rough. Searching 47 defects again, with three times the random moves, found a state that was over 0.1 eV lower at 5 of their 154 stable charges (3%), all in oxides.", "definitions": "Q is the mass-weighted distance along the straight line from the higher charge's minimum (x = 0) to the lower's (x = 1). A charge's relaxation energy is its energy at the other's structure above its own minimum. Its phonon energy is from the cell's curvature along Q about that minimum, and its Huang–Rhys factor counts the phonons in its relaxation. A barrier on the curves is the least classical energy at which the two states meet, with the carrier at its band's edge. Tunnelling or a crossing off the line can make a real activation energy far lower, and a repulsive centre's field adds to it. Marcus's is (released − λ)²/4λ, for the mean relaxation energy λ, where the two are within twofold. A capture is inverted if it releases more than the final charge's relaxation energy. Light's energies are vertical ones, between the level and that band's edge. They're given where they lie in the gap and both charges keep the carrier on the defect, and don't show that it glows. A width is at half height, for a Gaussian. It takes one vibration along the line for all those in the cell, and so is narrower than they would give wherever soft and stiff ones both take part. A cross-section is for direct capture by many phonons alone, into one final structure, and is the coefficient over √(3kT/m), with the density-of-states mass. It leaves out capture through excited or hydrogen-like states, other vibrations, Auger capture and light, so a real one can be far larger. The carrier is taken to be in its band, though many oxides trap holes by themselves. A host's atom between the sites, with an empty site beside it, has sometimes just swung aside by about 1 Å, with its bonds whole. A small v is a vacancy.", "notes_with_values_in_HSE06_unless_they_name_another_method": ["Some of these results are doubtful; see the notes after them."], "band_gap_eV": {"HSE06": 7.82, "DD-r²SCAN": 10.58, "HISS": 8.97, "r²SCAN": 6.61}, "level_above_valence_band_eV": {"HSE06": 7.16, "DD-r²SCAN": 8.96, "HISS": 7.97, "r²SCAN": 6.33}, "distance_between_the_minima_u½Å": {"HSE06": 4.41, "DD-r²SCAN": 4.71, "HISS": 4.63, "r²SCAN": 4.13}, "longest_move_of_an_atom_Å": {"HSE06": 0.63, "DD-r²SCAN": 0.66, "HISS": 0.66, "r²SCAN": 0.59}, "part_of_each_relaxation_energy_from_ions_beyond_the_cell_eV": 0.33, "states": [{"charge": -3, "net_spin_μB": 1, "structure_in_HSE06": "One O lies between the sites, with 2 Si at 1.82 to 1.85 Å, 1 Pt at 2.06 Å and 1 O at 2.22 Å. One Pt lies about midway between a 2-fold site of O and a 4-fold site of Si, both empty, with 4 O at 2.05 to 2.14 Å and 1 Si at 2.25 Å. Those two atoms are 2.06 Å apart.", "relaxation_energy_eV": {"HSE06": 1.41, "DD-r²SCAN": 1.54, "HISS": 1.53, "r²SCAN": 1.28}, "phonon_energy_meV": {"HSE06": 29, "DD-r²SCAN": 30, "HISS": 30, "r²SCAN": 28}, "Huang_Rhys_factor": {"HSE06": 40.0, "DD-r²SCAN": 43.0, "HISS": 43.0, "r²SCAN": 36.0}}, {"charge": -4, "net_spin_μB": 0, "structure_in_HSE06": "One O lies between the sites, with 2 Si at 1.79 to 1.80 Å, 1 Pt at 2.09 Å and 1 O at 2.23 Å. One Pt lies 0.79 Å from a 2-fold site of O, with 3 O at 2.06 to 2.16 Å and 1 Si at 2.18 Å. A 4-fold site of Si is empty, 2.96 Å from the O and 1.03 Å from the Pt. Those two atoms are 2.09 Å apart.", "relaxation_energy_eV": {"HSE06": 1.33, "DD-r²SCAN": 1.44, "HISS": 1.41, "r²SCAN": 1.26}, "phonon_energy_meV": {"HSE06": 19, "DD-r²SCAN": 19, "HISS": 19, "r²SCAN": 20}, "Huang_Rhys_factor": {"HSE06": 55.0, "DD-r²SCAN": 61.0, "HISS": 59.0, "r²SCAN": 50.0}}], "electron_capture": {"reaction": "Pt_Si(-3) + e⁻ → Pt_Si(-4)", "centre": "repulsive", "energy_released_eV": {"HSE06": 0.66, "DD-r²SCAN": 1.62, "HISS": 1.0, "r²SCAN": 0.28}, "barrier_on_the_curves_eV": {"DD-r²SCAN": 0.01, "HISS": 0.04}, "Marcus's_barrier_eV": {"HSE06": 0.09, "DD-r²SCAN": 0.0, "HISS": 0.04, "r²SCAN": 0.19}, "emitted_light_eV": {"DD-r²SCAN": 0.18}, "absorbed_light_that_frees_the_carrier_eV": {"HSE06": 2.07, "DD-r²SCAN": 3.16, "HISS": 2.54, "r²SCAN": 1.56}, "doubts_on_the_cross_section": "A point charge overstates the repulsion of so heavy or weakly screened a carrier.", "direct_multiphonon_cross_section_at_300_K_cm²": {"HSE06": "under 1e-24", "DD-r²SCAN": "under 1e-24", "HISS": "under 1e-24", "r²SCAN": "under 1e-24"}, "in_HSE06": {"coupling_eV_per_u½Å": 0.0064, "coupling_taken_at": "Pt_Si(-4)", "Sommerfeld_factor_at_300_K": 1.3e-11}}, "hole_capture": {"reaction": "Pt_Si(-4) + h⁺ → Pt_Si(-3)", "centre": "attractive", "energy_released_eV": {"HSE06": 7.16, "DD-r²SCAN": 8.96, "HISS": 7.97, "r²SCAN": 6.33}, "barrier_rests_on_an_extended_curve_in": "HSE06 and r²SCAN", "barrier_on_the_curves_eV": {"HSE06": "over 2.5", "DD-r²SCAN": "over 2.5", "HISS": "over 2.5", "r²SCAN": "over 2.5"}, "Marcus's_barrier_eV": {"HSE06": "over 2.5", "DD-r²SCAN": "over 2.5", "HISS": "over 2.5", "r²SCAN": "over 2.5"}, "emitted_light_eV": {"HSE06": 5.75, "DD-r²SCAN": 7.42, "HISS": 6.44, "r²SCAN": 5.04}, "its_width_at_0_K_eV": {"HSE06": 0.56, "DD-r²SCAN": 0.57, "HISS": 0.57, "r²SCAN": 0.55}, "absorbed_light_that_frees_the_carrier_eV": {"DD-r²SCAN": 10.4}, "doubts_on_the_cross_section": "In HSE06 the capture releases over three times its relaxation energy, where one vibration gives far too little, and other routes usually take over. An attractive centre often captures much faster through its hydrogen-like states.", "direct_multiphonon_cross_section_at_300_K_cm²": {"HSE06": "under 1e-24", "DD-r²SCAN": "under 1e-24", "HISS": "under 1e-24", "r²SCAN": "under 1e-24"}, "in_HSE06": {"coupling_eV_per_u½Å": 0.0078, "coupling_taken_at": "Pt_Si(-3)", "Sommerfeld_factor_at_300_K": 250.0}}, "agreement_between_methods": {"the_level_lies": {"in the gap's upper half": "HSE06, DD-r²SCAN, HISS and r²SCAN"}, "the_lower_barrier_on_the_curves_is": {"the electron's": "HSE06, DD-r²SCAN, HISS and r²SCAN"}, "the_electron's_capture_is": {"not inverted": "HSE06, HISS and r²SCAN", "inverted": "DD-r²SCAN"}, "the_hole's_capture_is": {"inverted": "HSE06, DD-r²SCAN, HISS and r²SCAN"}, "range_of_λ_among_the_hybrids_as_percent_of_its_mean": 8}, "atoms_in_HSE06": {"orbital_that_takes_the_carrier": "By Löwdin's projections at x = 0.5 and one k-point, which can make like atoms differ, it has 65% on Pt1 (mostly d) and 20% on O3 (mostly p), and 0% on the half of the atoms that is furthest from the defect.", "bonds_and_near_distances_that_change_most_Å_from_-3_to_-4": ["O3–Pt1 2.142 → 2.702", "Si3–Pt1 2.253 → 2.183", "O1–Si2 1.852 → 1.799", "Si1–Si2 2.636 → 2.602", "Si4–O3 1.567 → 1.536", "O1–Pt1 2.061 → 2.090"], "columns": "atom | place at x = 0, in Å from the defect's middle | move to x = 1, in Å | moments at x = 0 and 1, in μB | Bader charges likewise", "nearest_atoms": ["O1 | -0.83 -0.26 -0.55 | -0.01 -0.02 -0.06 | 0.01 0.00 | -1.44 -1.49", "Pt1 | 0.83 0.26 0.55 | 0.04 -0.01 -0.09 | 0.67 0.00 | 0.41 -0.05", "Si1 | -1.32 0.45 -2.16 | -0.01 -0.02 -0.02 | 0.01 0.00 | 3.33 3.33", "Si2 | -2.33 -1.34 -0.51 | 0.02 0.03 0.00 | 0.00 0.00 | 3.33 3.33", "O2 | 2.52 0.84 1.56 | 0.04 -0.01 -0.06 | 0.01 0.00 | -1.45 -1.47", "O3 | 0.12 -0.17 2.52 | 0.15 0.23 0.56 | 0.18 0.00 | -1.43 -1.60", "Si3 | 2.00 -1.46 -0.33 | 0.01 0.03 -0.04 | 0.02 0.00 | 3.03 2.99", "Si4 | -1.22 0.34 3.15 | 0.02 0.08 0.19 | 0.02 0.00 | 3.32 3.30", "O4 | -1.06 1.46 4.34 | -0.29 0.16 0.14 | 0.00 0.00 | -1.68 -1.68"]}, "curves_in_HSE06": {"columns": "x | Q in u½Å | the cell's energy in eV above its own minimum, of Pt_Si(-3) | of Pt_Si(-4). Brackets mark a point that the curve leaves out, as one charge's electrons are changing their state there or before it, and a dash one that wasn't obtained.", "points": ["-0.90 | -3.97 | 2.624 | 5.681", "-0.70 | -3.07 | 1.432 | 4.126", "-0.49 | -2.17 | 0.639 | 2.865", "-0.29 | -1.28 | 0.198 | 1.923", "0.00 | 0.00 | 0.000 | 1.000", "0.17 | 0.74 | 0.048 | 0.649", "0.33 | 1.47 | 0.174 | 0.393", "0.50 | 2.21 | 0.354 | 0.213", "0.67 | 2.94 | 0.569 | 0.093", "0.83 | 3.68 | 0.811 | 0.023", "1.00 | 4.41 | 1.076 | 0.000", "1.41 | 6.22 | 1.840 | 0.154", "1.80 | 7.92 | 2.794 | 0.645", "2.13 | 9.40 | 3.920 | 1.439", "2.46 | 10.83 | (5.383) | 2.633"]}, "repeats": {"HSE06_in_72_sites_at_one_k_point": {"note": "An atom ended 0.5 Å from its start.", "level_above_valence_band_eV": 7.26, "distance_u½Å": 3.77, "relaxation_energies_eV": [1.31, 1.3], "barriers_eV": {"electron": 0.11, "hole": "over 2.5"}, "sum_of_that_cell's_own_two_relaxation_energies_at_those_structures_eV": {"HSE06 in our DFT code": 1.778, "HSE06 in VASP 6.6.1, at 600 eV": 1.776}}}, "host_crystal": {"primitive_cell_Å": ["4.9192 0.0000 0.0000", "-2.4596 4.2602 0.0000", "0.0000 0.0000 5.4160"], "supercell_matrix": [[-2, 1, 0], [-2, -3, 0], [2, 1, 2]], "nearest_image_Å": 13, "means_over_directions_in_r²SCAN": {"optical_permittivity": 2.4, "static_permittivity": 4.5, "mean_longitudinal_optical_phonon_meV": 124}, "masses_of_one_band_and_valley_in_HSE06": {"electron": {"density_of_states": 0.49, "harmonic_mean": 0.49}, "hole": {"density_of_states": 4.2, "harmonic_mean": 3.0}}}, "notes_on_the_results": {"notes_with_values_in_HSE06_unless_they_name_another_method": ["Pt_Si(-3) is never the lowest charge (a negative U), by at least 0.34 eV: -2 and -4 are equal at 7.50 eV from the valence band's edge.", "In HSE06, DD-r²SCAN, HISS and r²SCAN the charge correction of Pt_Si(-3) is large or fits poorly, so the level is less sure.", "In HSE06, DD-r²SCAN, HISS and r²SCAN the charge correction of Pt_Si(-4) is large or fits poorly, so the level is less sure.", "In HSE06, DD-r²SCAN and HISS an atom moves by over 0.6 Å, so one straight vibration describes the change only roughly.", "A level that involves a strongly relaxed state can depend on the cell. "]}, "run_times": ["HSE06 relaxation and search for lower electronic states in our DFT code, 3 runs (144 atoms): 20 to 27 s each on one H200.", "HSE06 in our DFT code: both charges' relaxations, the points of both curves, and the searches for lower electronic states, 2 runs (72 to 144 atoms): 76 to 133 s each on one H200.", "HSE06 relaxation of the perfect supercell, and band edges in the primitive cell, in our DFT code, 2 runs (72 to 144 atoms): 14 to 15 s each on one H200.", "HSE06 electron–phonon couplings with the band edges in our DFT code (144 atoms): 120 s on one H200.", "DD-r²SCAN in our DFT code: both charges' relaxations, the points of both curves, and the searches for lower electronic states (144 atoms): 252 s on one H200.", "DD-r²SCAN relaxation of the perfect supercell, and band edges in the primitive cell, in our DFT code (144 atoms): 16 s on one H200.", "HISS in our DFT code: both charges' relaxations, the points of both curves, and the searches for lower electronic states (144 atoms): 302 s on one H200.", "HISS relaxation of the perfect supercell, and band edges in the primitive cell, in our DFT code (144 atoms): 24 s on one H200.", "r²SCAN in our DFT code: both charges' relaxations, the points of both curves, and the searches for lower electronic states (144 atoms): 383 s on 32 vCPUs (AMD EPYC).", "r²SCAN relaxation of the perfect supercell, and band edges in the primitive cell, in our DFT code (144 atoms): 10 s on 32 vCPUs (AMD EPYC)."]}